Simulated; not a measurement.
{"material": "amorphous B₈₀N₂₀ at 2.949 g/cm³", "nominal_atomic_percent": {"B": 80.0, "N": 20.0}, "how_its_cells_were_made": "Learned potentials (NEPs) cooled 6 melts of about 100 atoms (starting temperature 4000 to 4300 K) at 8.7 to 38 K/ps, at the stated density. Of several coolings of each, the amorphous one of lowest energy was annealed by the learned potential PET-MAD. The amorphous ones were 6 from NEP89. VASP, in r²SCAN+rVV10 without spin, then relaxed each glass's atoms at 0 K. Springs hindered gas molecules from forming while it was hot. The density is an input. So fast a quench leaves far more dangling bonds than a real film has, and the composition may really crystallise or unmix.", "cell": "Number 3 of 6. One cell's values scatter about the glass's.", "atoms_in_the_cell": {"B": 80, "N": 20}, "structure": {"method": "A learned potential's quench, last relaxed in r²SCAN+rVV10 by our DFT code.", "cubic_cell_side_angstrom": 8.639, "positions_angstrom": {"B": [[1.09, 5.07, 4.01], [0.56, 8.2, 4.16], [6.58, 4.78, 3.56], [1.23, 1.88, 3.84], [5.66, 6.64, 6.52], [6.21, 7.69, 7.81], [8.11, 5.58, 3.71], [2.96, 6.02, 8.14], [6.2, 5.92, 8.22], [4.13, 2.68, 5.68], [3.74, 4.91, 2.55], [4.32, 7.42, 5.67], [7.23, 7.75, 6.17], [7.24, 0.46, 7.18], [5.5, 2.56, 0.28], [5.91, 3.91, 6.71], [6.75, 8.15, 3.05], [8.07, 4.5, 0.91], [0.71, 5.64, 0.52], [7.56, 6.26, 0.7], [0.71, 2.05, 5.53], [2.73, 8.01, 6.31], [0.09, 1.55, 1.47], [1.61, 0.97, 2.27], [2.32, 8.56, 0.02], [5.62, 1.1, 1.1], [4.18, 0.75, 3.55], [3.83, 5.12, 5.54], [7.8, 5.4, 6.67], [0.64, 2.81, 2.54], [1.13, 4.07, 1.44], [4.15, 7.28, 1.23], [2.89, 5.4, 3.94], [0.31, 6.48, 4.82], [6.26, 3.34, 4.33], [0.0, 0.74, 7.93], [2.76, 1.43, 3.8], [4.21, 0.32, 1.64], [5.0, 8.49, 0.1], [7.0, 1.19, 3.62], [2.0, 5.25, 2.42], [0.99, 7.03, 7.14], [3.57, 3.6, 7.7], [2.86, 7.03, 3.72], [7.74, 7.75, 1.75], [8.16, 7.23, 3.39], [4.16, 1.02, 7.58], [5.03, 5.05, 0.55], [0.84, 8.01, 2.38], [1.8, 6.75, 1.6], [7.59, 2.3, 2.45], [7.34, 5.34, 2.21], [6.74, 3.69, 2.02], [1.4, 4.48, 6.87], [7.52, 8.47, 4.54], [3.08, 2.29, 0.83], [3.73, 6.5, 6.73], [5.46, 1.62, 3.92], [7.1, 0.73, 1.82], [2.08, 4.54, 5.27], [6.35, 1.85, 6.69], [4.67, 4.71, 4.05], [4.91, 0.44, 5.17], [2.04, 1.94, 6.68], [2.33, 2.53, 5.05], [6.59, 0.41, 0.1], [8.23, 3.25, 5.81], [1.61, 2.92, 0.21], [2.84, 4.06, 1.21], [8.54, 1.06, 4.51], [4.1, 2.34, 3.2], [3.16, 8.5, 4.58], [0.92, 3.44, 4.46], [5.59, 5.96, 2.86], [0.38, 7.32, 0.82], [4.18, 7.84, 2.99], [4.13, 3.32, 1.96], [7.87, 3.31, 8.26], [1.81, 7.62, 4.98], [5.87, 7.64, 4.99]], "N": [[4.69, 5.94, 1.71], [3.58, 4.75, 0.04], [4.11, 2.33, 8.35], [5.56, 7.32, 3.48], [1.48, 5.74, 7.79], [6.79, 3.05, 5.63], [2.09, 3.25, 7.46], [4.78, 3.02, 4.38], [2.84, 7.16, 0.54], [2.77, 0.86, 1.24], [6.38, 5.32, 6.76], [0.85, 8.16, 8.26], [4.86, 1.45, 6.29], [8.53, 4.17, 6.91], [4.37, 3.91, 6.47], [6.43, 2.94, 7.79], [5.45, 3.71, 1.23], [0.23, 2.06, 0.03], [2.72, 0.59, 7.27], [8.38, 6.69, 6.28]]}}, "density": {"method": "It's an input.", "g_per_cm3": 2.95}, "pressure": {"method": "The static pressure at that density, in r²SCAN+rVV10 by our DFT code.", "known_error": "It was within 1.5 GPa of VASP's in 19 films. It depends on the quench, and isn't a prediction of a deposited film's stress.", "caution": "Some of these results are doubtful; see the notes after them.", "gpa": 17.4, "notes_on_the_results": {"caution": ["At this density the quenched network is strongly compressed, so the values below aren't those of a film that is free of stress."]}}, "thermal_conductivity": {"method": "Calculated by the harmonic theory of Allen and Feldman, in r²SCAN+rVV10 without spin, by our plane-wave PAW DFT code. That relaxed the cell's atoms again at its volume, to 0.003 eV/Å, and found its force constants by perturbation theory, at 500 eV and the k-point (¼, ¼, ¼). They were interpolated to 4×4×4 wavevectors, with the long-ranged forces of the Born charges. A mode's diffusivity sums its couplings to the others by the heat flux, and we gave that sum's delta function a Gaussian's standard deviation of 2.4 meV, which is four spacings of the lower half of the modes. The modes have Bose–Einstein statistics, and the structure is frozen at every temperature. Anharmonicity, the long free paths of sound waves, any electrons' heat and a film's interfaces are left out.", "known_error": "It failed its check, and can read far too low. For 17 films of silicon nitride, silicon and carbon at room temperature, it gave a median 0.7 of the measured value, and 0.4 to 1.0 for eight in ten. It told them apart no better than one constant does. Hydrogenated silicon came out at a third of the measured value, and a bulk diamond-like carbon at under a tenth. Three carbon films read 0.8 to 1.5 at room temperature, and 0.4 to 0.9 at 100 K.", "cautions": ["Some of these results are doubtful; see the notes after them."], "at_300_k_w_per_m_k": 2.01, "along_x_y_and_z_at_300_k_w_per_m_k": [2.13, 2.09, 1.82], "by_temperature_w_per_m_k": {"100 K": 0.471, "150 K": 0.906, "200 K": 1.34, "250 K": 1.71, "300 K": 2.01, "400 K": 2.44, "500 K": 2.71, "600 K": 2.88}, "notes_on_the_results": {"cautions": ["In this cell, halving or doubling the Gaussian changes the value at 300 K by 11%.", "In this cell, halving or doubling the Gaussian changes the value at 100 K by 37%."]}}, "dielectric_response": {"method": "Perturbation theory in r²SCAN+rVV10 by our DFT code, on a shifted 2×2×2 mesh, with the ions' part from the harmonic modes at Γ. One soft mode can dominate that part in a cell.", "known_error": "These weren't checked against measurements, and defect levels in a quenched cell's gap can inflate them. In 16 cells the electronic constant was a median 7% above that of a method in VASP, and the static one 11%. In this cell, the program warned that the k-points may be too few for this response.", "electronic_dielectric_constant": 18.6, "static_dielectric_constant": 26.2, "mean_born_charges_e": {"B": 0.6, "N": -2.39}}, "run_times": ["r²SCAN+rVV10 relaxation, perturbation theory with a field and Allen–Feldman sums in our DFT code (100 atoms): 325 s on 16 vCPUs (AMD EPYC)."]}